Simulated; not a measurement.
{"material": "β-Al₀.₇₅Ga₁.₂₅O₃/β-Al₁.₅In₀.₅O₃ on β-Al₁.₅In₀.₅O₃(010)", "family": "junctions of β-Ga₂O₃'s alloys", "design": {"substrate": "beta-Al1.5In0.5O3", "face": "010", "first": "beta-Al0.75Ga1.25O3", "second": "beta-Al1.5In0.5O3"}, "junction": "β-Al₀.₇₅Ga₁.₂₅O₃/β-Al₁.₅In₀.₅O₃ on β-Al₁.₅In₀.₅O₃(010)", "structure": "β-gallia", "substrate": "β-Al₁.₅In₀.₅O₃", "face": "(010)", "method": {"program": "dft", "version": "0.2.0 for most permittivities and relaxations of superlattices", "settings": "PAW at 520 eV. Each layer is relaxed in r²SCAN as a strained bulk crystal. Its band edges are those of a dielectric-dependent hybrid, which is PBE0 with its share of exact exchange set once to the inverse of the layer's electronic permittivity in r²SCAN. r²SCAN adds the shifts from a finer k-mesh and from spin–orbit coupling. The potentials at the atoms of an r²SCAN superlattice line up the two layers, whose middles are held while the interfaces relax, and the barriers are the mean of its two interfaces'."}, "check_against_measurements": {"summary": "The barrier for electrons was compared with 10 measured junctions of β-(Al,Ga)₂O₃ on β-Ga₂O₃ (Bhuiyan et al., 2020, 2021 and 2023; Wakabayashi et al., 2018), each a valence offset from photoemission plus measured gaps, with up to 52% Al, which was rounded to eighths. Its mean error was 0.07 eV in a value and 0.12 eV in a change between two junctions, but nine of the ten come from one laboratory and are uncertain by 0.15 to 0.2 eV, and four are on (100), which isn't offered here since its calculated value depends by up to 0.2 eV on where the alloy's cell is cut. The barrier for holes, on which the type of alignment rests, failed its check, and the face's effect, alloys with In or more Al, other substrates and the gaps are unchecked.", "properties": {"barrier for electrons": {"bar": "met", "least_change_taken_as_resolved": "0.2 eV"}}, "failed": {"barrier for holes": "an error in a change of 0.133 eV, against a bar of 0.06 and 0.125 for predicting no change"}}, "warnings": "An alloy is one small ordered cell, the interfaces are undoped, and the atoms don't vibrate. Whether a layer could be grown, or would relax its strain, separate or take another structure, is untested.", "definitions": "The barrier for electrons is the second layer's conduction edge less the first's, and that for holes is the first's valence edge less the second's. Of the four methods, the last is the result, and the only one that the check against measurements speaks of. The substrate only sets the lattice in the plane. Strain is positive under tension, against a lattice that in an alloy is interpolated linearly between calculated ones.", "barriers_from_the_first_layer_into_the_second_eV": {"r²SCAN": {"electrons": 0.056, "holes": 0.119}, "HSE06": {"electrons": -0.036, "holes": 0.138}, "dielectric-dependent hybrid": {"electrons": 0.029, "holes": 0.293}, "that hybrid with spin–orbit coupling": {"electrons": 0.03, "holes": 0.294}}, "calculated_alignment": "between straddling and staggered, as one barrier is under 0.1 eV", "layers": [{"material": "β-Al₀.₇₅Ga₁.₂₅O₃", "is_an_ordered_model_of_an_alloy": true, "strains_along_the_cell_vectors_in_the_plane_percent": [0.59, 1.63], "principal_strains_in_the_plane_percent": [0.34, 2.27], "strain_along_the_growth_percent": -1.32, "mean_bonds_A": {"Al–O": 1.942, "Ga–O": 1.996, "Ga–O in tetrahedra": 1.849}, "electronic_permittivity_r2scan": 3.46, "share_of_exact_exchange": 0.289, "orbitals_of_the_edges_r2scan": {"valence": {"O 2p": 0.985, "Ga 4p": 0.006}, "conduction": {"O 2s": 0.303, "O 2p": 0.054, "Al 3s": 0.13, "Ga 4s": 0.496, "Ga 4p": 0.015}}, "gap_eV": {"r²SCAN": 3.526, "HSE06": 4.657, "dielectric-dependent hybrid": 5.791, "that hybrid with spin–orbit coupling": 5.792}, "structure_before_relaxing_A": {"symbols": ["O", "O", "O", "O", "O", "O", "O", "O", "O", "O", "O", "O", "Al", "Al", "Al", "Ga", "Ga", "Ga", "Ga", "Ga"], "cell": [[5.772, 0.0, 0.0], [-2.766416, 11.967415, 0.0], [0.0, 0.0, 2.967967]], "positions": [[0.178461, 1.974624, 0.0], [2.771046, 2.070363, 0.0], [0.111262, 5.935838, 0.0], [2.894322, 6.031577, 0.0], [0.234538, 9.897053, 0.0], [2.827123, 9.992792, 0.0], [4.27753, 0.04787, 1.483983], [1.617746, 3.913345, 1.483983], [4.210331, 4.009084, 1.483983], [-1.204747, 7.958331, 1.483983], [1.387838, 8.054071, 1.483983], [-1.271946, 11.919546, 1.483983], [3.019011, 4.068921, 0.0], [-0.013426, 7.898494, 0.0], [1.369781, 1.914786, 1.483983], [1.635803, 10.052629, 1.483983], [4.339763, 1.077067, 0.0], [-1.334178, 10.890348, 0.0], [0.04903, 4.90664, 1.483983], [2.956555, 7.060775, 1.483983]]}, "structure_after_relaxing_A": {"symbols": ["O", "O", "O", "O", "O", "O", "O", "O", "O", "O", "O", "O", "Al", "Al", "Al", "Ga", "Ga", "Ga", "Ga", "Ga"], "cell": [[5.772, 0.0, 0.0], [-2.766416, 11.967415, 0.0], [0.0, 0.0, 2.951429]], "positions": [[0.237391, 1.97506, 0.0], [2.766875, 2.125077, 0.0], [0.099001, 5.977815, 0.0], [2.887531, 5.942863, 0.0], [0.196004, 9.838146, 0.0], [2.848273, 10.004751, 0.0], [4.285918, 0.050173, 1.475714], [1.621865, 3.884806, 1.475714], [4.163809, 4.024792, 1.475714], [-1.176045, 7.890856, 1.475714], [1.358451, 8.023089, 1.475714], [-1.257762, 12.018144, 1.475714], [2.983133, 4.072233, 0.0], [-0.003623, 7.860169, 0.0], [1.411884, 1.938632, 1.475714], [1.60836, 10.057697, 1.475714], [4.369516, 1.136199, 0.0], [-1.331723, 10.929465, 0.0], [0.023993, 4.890162, 1.475714], [2.962991, 7.034025, 1.475714]]}}, {"material": "β-Al₁.₅In₀.₅O₃", "is_an_ordered_model_of_an_alloy": true, "strains_along_the_cell_vectors_in_the_plane_percent": [0.0, 0.0], "principal_strains_in_the_plane_percent": [0.0, 0.0], "strain_along_the_growth_percent": 0.56, "mean_bonds_A": {"In–O": 2.139, "Al–O": 1.97, "Al–O in tetrahedra": 1.774}, "electronic_permittivity_r2scan": 3.22, "share_of_exact_exchange": 0.311, "orbitals_of_the_edges_r2scan": {"valence": {"O 2p": 0.969, "Al 3p": 0.02}, "conduction": {"O 2s": 0.283, "O 2p": 0.092, "In 5s": 0.318, "In 5p": 0.02, "Al 3s": 0.278, "Al 3p": 0.008}}, "gap_eV": {"r²SCAN": 3.7, "HSE06": 4.759, "dielectric-dependent hybrid": 6.114, "that hybrid with spin–orbit coupling": 6.116}, "structure_before_relaxing_A": {"symbols": ["O", "O", "O", "O", "O", "O", "O", "O", "O", "O", "O", "O", "In", "In", "Al", "Al", "Al", "Al", "Al", "Al"], "cell": [[5.772, 0.0, 0.0], [-2.766416, 11.967415, 0.0], [0.0, 0.0, 3.035]], "positions": [[0.178461, 1.974624, 0.0], [2.771046, 2.070363, 0.0], [0.111262, 5.935838, 0.0], [2.894322, 6.031577, 0.0], [0.234538, 9.897053, 0.0], [2.827123, 9.992792, 0.0], [4.27753, 0.04787, 1.5175], [1.617746, 3.913345, 1.5175], [4.210331, 4.009084, 1.5175], [-1.204747, 7.958331, 1.5175], [1.387838, 8.054071, 1.5175], [-1.271946, 11.919546, 1.5175], [3.019011, 4.068921, 0.0], [-0.013426, 7.898494, 0.0], [1.369781, 1.914786, 1.5175], [1.635803, 10.052629, 1.5175], [4.339763, 1.077067, 0.0], [-1.334178, 10.890348, 0.0], [0.04903, 4.90664, 1.5175], [2.956555, 7.060775, 1.5175]]}, "structure_after_relaxing_A": {"symbols": ["O", "O", "O", "O", "O", "O", "O", "O", "O", "O", "O", "O", "In", "In", "Al", "Al", "Al", "Al", "Al", "Al"], "cell": [[5.772, 0.0, 0.0], [-2.766416, 11.967415, 0.0], [0.0, 0.0, 3.051883]], "positions": [[0.159606, 1.759618, -0.0], [2.727518, 1.870152, -0.0], [0.150698, 5.735841, -0.0], [2.854886, 6.231575, 0.0], [0.278066, 10.097264, 0.0], [2.845978, 10.207798, 0.0], [4.290903, 0.097648, 1.525941], [1.429973, 3.713612, 1.525941], [4.318929, 3.988899, 1.525941], [-1.313345, 7.978516, 1.525941], [1.575611, 8.253804, 1.525941], [-1.285319, 11.869767, 1.525941], [2.931809, 4.047219, -0.0], [0.073775, 7.920197, 0.0], [1.31005, 1.743768, 1.525941], [1.695534, 10.223647, 1.525941], [4.320123, 1.000741, -0.0], [-1.314539, 10.966674, 0.0], [0.049051, 4.825105, 1.525941], [2.956533, 7.142311, 1.525941]]}}], "superlattice": {"thicknesses_A": {"β-Al₀.₇₅Ga₁.₂₅O₃": 10.3, "β-Al₁.₅In₀.₅O₃": 10.7}, "atoms_held": [2, 5, 9, 12, 16, 19, 22, 25, 29, 32, 36, 39, 44, 47, 50, 53, 58, 61, 64, 67, 71, 74, 78, 81, 85, 88, 93, 96, 100, 103, 107, 110, 113, 116, 121, 124, 127, 130, 135, 138], "structure_before_relaxing_A": {"symbols": ["O", "O", "O", "O", "O", "O", "O", "O", "O", "O", "O", "O", "O", "O", "O", "O", "O", "O", "O", "O", "O", "O", "O", "O", "O", "O", "O", "O", "O", "O", "O", "O", "O", "O", "O", "O", "O", "O", "O", "O", "O", "O", "Al", "Al", "Al", "Al", "Al", "Al", "Al", "Al", "Al", "Al", "Ga", "Ga", "Ga", "Ga", "Ga", "Ga", "Ga", "Ga", "Ga", "Ga", "Ga", "Ga", "Ga", "Ga", "Ga", "Ga", "Ga", "Ga", "O", "O", "O", "O", "O", "O", "O", "O", "O", "O", "O", "O", "O", "O", "O", "O", "O", "O", "O", "O", "O", "O", "O", "O", "O", "O", "O", "O", "O", "O", "O", "O", "O", "O", "O", "O", "O", "O", "O", "O", "O", "O", "In", "In", "In", "In", "In", "In", "In", "Al", "Al", "Al", "Al", "Al", "Al", "Al", "Al", "Al", "Al", "Al", "Al", "Al", "Al", "Al", "Al", "Al", "Al", "Al", "Al", "Al"], "cell": [[5.772, 0.0, 0.0], [-2.766416, 11.967415, 0.0], [0.0, 0.0, 21.011592]], "positions": [[0.237391, 1.97506, 0.0], [0.237391, 1.97506, 2.951429], [0.237391, 1.97506, 5.902858], [0.237391, 1.97506, 8.854287], [2.766875, 2.125077, 2.951429], [2.766875, 2.125077, 5.902858], [2.766875, 2.125077, 8.854287], [0.099001, 5.977815, 0.0], [0.099001, 5.977815, 2.951429], [0.099001, 5.977815, 5.902858], [0.099001, 5.977815, 8.854287], [2.887531, 5.942863, 2.951429], [2.887531, 5.942863, 5.902858], [2.887531, 5.942863, 8.854287], [0.196004, 9.838146, 0.0], [0.196004, 9.838146, 2.951429], [0.196004, 9.838146, 5.902858], [0.196004, 9.838146, 8.854287], [2.848273, 10.004751, 2.951429], [2.848273, 10.004751, 5.902858], [2.848273, 10.004751, 8.854287], [4.285918, 0.050173, 1.475714], [4.285918, 0.050173, 4.427143], [4.285918, 0.050173, 7.378572], [1.621865, 3.884806, 1.475714], [1.621865, 3.884806, 4.427143], [1.621865, 3.884806, 7.378572], [1.621865, 3.884806, 10.330001], [4.163809, 4.024792, 1.475714], [4.163809, 4.024792, 4.427143], [4.163809, 4.024792, 7.378572], [-1.176045, 7.890856, 1.475714], [-1.176045, 7.890856, 4.427143], [-1.176045, 7.890856, 7.378572], [-1.176045, 7.890856, 10.330001], [1.358451, 8.023089, 1.475714], [1.358451, 8.023089, 4.427143], [1.358451, 8.023089, 7.378572], [1.508654, 0.050729, 1.475714], [1.508654, 0.050729, 4.427143], [1.508654, 0.050729, 7.378572], [1.508654, 0.050729, 10.330001], [2.983133, 4.072233, 0.0], [2.983133, 4.072233, 2.951429], [2.983133, 4.072233, 5.902858], [2.983133, 4.072233, 8.854287], [-0.003623, 7.860169, 2.951429], [-0.003623, 7.860169, 5.902858], [-0.003623, 7.860169, 8.854287], [1.411884, 1.938632, 1.475714], [1.411884, 1.938632, 4.427143], [1.411884, 1.938632, 7.378572], [1.60836, 10.057697, 1.475714], [1.60836, 10.057697, 4.427143], [1.60836, 10.057697, 7.378572], [1.60836, 10.057697, 10.330001], [4.369516, 1.136199, 0.0], [4.369516, 1.136199, 2.951429], [4.369516, 1.136199, 5.902858], [4.369516, 1.136199, 8.854287], [-1.331723, 10.929465, 2.951429], [-1.331723, 10.929465, 5.902858], [-1.331723, 10.929465, 8.854287], [0.023993, 4.890162, 1.475714], [0.023993, 4.890162, 4.427143], [0.023993, 4.890162, 7.378572], [2.962991, 7.034025, 1.475714], [2.962991, 7.034025, 4.427143], [2.962991, 7.034025, 7.378572], [2.962991, 7.034025, 10.330001], [0.159606, 1.759618, 11.855943], [0.159606, 1.759618, 14.907826], [0.159606, 1.759618, 17.959709], [2.727518, 1.870152, 11.855943], [2.727518, 1.870152, 14.907826], [2.727518, 1.870152, 17.959709], [2.727518, 1.870152, 0.0], [0.150698, 5.735841, 11.855943], [0.150698, 5.735841, 14.907826], [0.150698, 5.735841, 17.959709], [2.854886, 6.231575, 11.855943], [2.854886, 6.231575, 14.907826], [2.854886, 6.231575, 17.959709], [2.854886, 6.231575, 0.0], [0.278066, 10.097264, 11.855943], [0.278066, 10.097264, 14.907826], [0.278066, 10.097264, 17.959709], [2.845978, 10.207798, 11.855943], [2.845978, 10.207798, 14.907826], [2.845978, 10.207798, 17.959709], [2.845978, 10.207798, 0.0], [4.290903, 0.097648, 10.330001], [4.290903, 0.097648, 13.381884], [4.290903, 0.097648, 16.433767], [4.290903, 0.097648, 19.48565], [1.429973, 3.713612, 13.381884], [1.429973, 3.713612, 16.433767], [1.429973, 3.713612, 19.48565], [4.318929, 3.988899, 10.330001], [4.318929, 3.988899, 13.381884], [4.318929, 3.988899, 16.433767], [4.318929, 3.988899, 19.48565], [-1.313345, 7.978516, 13.381884], [-1.313345, 7.978516, 16.433767], [-1.313345, 7.978516, 19.48565], [1.575611, 8.253804, 10.330001], [1.575611, 8.253804, 13.381884], [1.575611, 8.253804, 16.433767], [1.575611, 8.253804, 19.48565], [-1.285319, 11.869767, 13.381884], [-1.285319, 11.869767, 16.433767], [-1.285319, 11.869767, 19.48565], [2.931809, 4.047219, 11.855943], [2.931809, 4.047219, 14.907826], [2.931809, 4.047219, 17.959709], [0.073775, 7.920197, 11.855943], [0.073775, 7.920197, 14.907826], [0.073775, 7.920197, 17.959709], [0.073775, 7.920197, 0.0], [1.31005, 1.743768, 10.330001], [1.31005, 1.743768, 13.381884], [1.31005, 1.743768, 16.433767], [1.31005, 1.743768, 19.48565], [1.695534, 10.223647, 13.381884], [1.695534, 10.223647, 16.433767], [1.695534, 10.223647, 19.48565], [4.320123, 1.000741, 11.855943], [4.320123, 1.000741, 14.907826], [4.320123, 1.000741, 17.959709], [-1.314539, 10.966674, 11.855943], [-1.314539, 10.966674, 14.907826], [-1.314539, 10.966674, 17.959709], [-1.314539, 10.966674, 0.0], [0.049051, 4.825105, 10.330001], [0.049051, 4.825105, 13.381884], [0.049051, 4.825105, 16.433767], [0.049051, 4.825105, 19.48565], [2.956533, 7.142311, 13.381884], [2.956533, 7.142311, 16.433767], [2.956533, 7.142311, 19.48565]]}, "structure_after_relaxing_A": {"symbols": ["O", "O", "O", "O", "O", "O", "O", "O", "O", "O", "O", "O", "O", "O", "O", "O", "O", "O", "O", "O", "O", "O", "O", "O", "O", "O", "O", "O", "O", "O", "O", "O", "O", "O", "O", "O", "O", "O", "O", "O", "O", "O", "Al", "Al", "Al", "Al", "Al", "Al", "Al", "Al", "Al", "Al", "Ga", "Ga", "Ga", "Ga", "Ga", "Ga", "Ga", "Ga", "Ga", "Ga", "Ga", "Ga", "Ga", "Ga", "Ga", "Ga", "Ga", "Ga", "O", "O", "O", "O", "O", "O", "O", "O", "O", "O", "O", "O", "O", "O", "O", "O", "O", "O", "O", "O", "O", "O", "O", "O", "O", "O", "O", "O", "O", "O", "O", "O", "O", "O", "O", "O", "O", "O", "O", "O", "O", "O", "In", "In", "In", "In", "In", "In", "In", "Al", "Al", "Al", "Al", "Al", "Al", "Al", "Al", "Al", "Al", "Al", "Al", "Al", "Al", "Al", "Al", "Al", "Al", "Al", "Al", "Al"], "cell": [[5.772, 0.0, 0.0], [-2.766416, 11.967415, 0.0], [0.0, 0.0, 21.011592]], "positions": [[0.240131, 1.895303, -0.04659], [0.248732, 1.961048, 2.929947], [0.237391, 1.97506, 5.902858], [0.250589, 1.898811, 8.869948], [2.765173, 2.109393, 2.950245], [2.766875, 2.125077, 5.902858], [2.76531, 2.100555, 8.852368], [0.104998, 5.790038, -0.095211], [0.099053, 5.961469, 2.924044], [0.099001, 5.977815, 5.902858], [0.119978, 5.969128, 8.921939], [2.854416, 5.906283, 2.967487], [2.887531, 5.942863, 5.902858], [2.864451, 5.921464, 8.860282], [0.249585, 10.067122, -0.095411], [0.208276, 9.856503, 2.946181], [0.196004, 9.838146, 5.902858], [0.210543, 9.868402, 8.842733], [2.849272, 10.067756, 2.943841], [2.848273, 10.004751, 5.902858], [2.836902, 10.067422, 8.877313], [4.287043, 0.08285, 1.452428], [4.285918, 0.050173, 4.427143], [4.28311, 0.062, 7.386401], [1.617797, 3.851357, 1.461865], [1.621865, 3.884806, 4.427143], [1.61826, 3.879531, 7.370612], [1.519841, 3.828141, 10.228501], [4.127597, 4.026574, 1.491728], [4.163809, 4.024792, 4.427143], [4.17238, 4.032628, 7.344206], [-1.284721, 7.914447, 1.666498], [-1.176045, 7.890856, 4.427143], [-1.175605, 7.874826, 7.351026], [-1.238408, 7.960647, 10.141703], [1.432367, 8.078795, 1.596567], [1.358451, 8.023089, 4.427143], [1.360914, 8.019111, 7.362869], [1.511529, 0.008816, 1.395794], [1.508654, 0.050729, 4.427143], [1.515954, 0.038586, 7.386271], [1.494657, -0.026027, 10.420588], [2.95449, 4.031422, 0.028992], [2.970069, 4.045958, 2.970539], [2.983133, 4.072233, 5.902858], [2.979615, 4.035501, 8.788151], [0.005378, 7.878059, 3.006993], [-0.003623, 7.860169, 5.902858], [0.02088, 7.891416, 8.783387], [1.412959, 1.888588, 1.439256], [1.411884, 1.938632, 4.427143], [1.409474, 1.913199, 7.385667], [1.676298, 10.1265, 1.428879], [1.60836, 10.057697, 4.427143], [1.610147, 10.08703, 7.390292], [1.659048, 10.145672, 10.397728], [4.355473, 1.10368, -0.071857], [4.375578, 1.132473, 2.945895], [4.369516, 1.136199, 5.902858], [4.362441, 1.120474, 8.885603], [-1.309442, 10.946748, 2.926816], [-1.331723, 10.929465, 5.902858], [-1.318603, 10.935743, 8.88321], [0.01023, 4.83075, 1.467839], [0.023993, 4.890162, 4.427143], [0.02752, 4.910928, 7.399956], [2.93509, 6.968115, 1.483214], [2.962991, 7.034025, 4.427143], [2.962498, 7.023842, 7.381074], [2.961138, 7.069872, 10.291929], [0.164961, 1.839612, 11.872326], [0.159606, 1.759618, 14.907826], [0.159748, 1.82191, 17.957376], [2.74429, 1.920675, 11.851109], [2.727518, 1.870152, 14.907826], [2.7374, 1.896806, 17.961223], [2.756629, 2.082656, -0.027801], [0.101179, 5.694305, 11.86122], [0.150698, 5.735841, 14.907826], [0.091649, 5.684173, 17.979107], [2.870018, 6.21496, 11.927623], [2.854886, 6.231575, 14.907826], [2.824062, 6.209435, 17.92544], [2.853169, 5.988862, -0.102799], [0.25101, 10.057205, 11.911764], [0.278066, 10.097264, 14.907826], [0.276964, 10.074311, 17.955145], [2.878416, 10.143515, 11.93064], [2.845978, 10.207798, 14.907826], [2.856698, 10.196079, 17.938436], [2.887438, 10.157137, -0.106324], [4.287971, 0.102228, 10.411017], [4.295366, 0.095473, 13.384508], [4.290903, 0.097648, 16.433767], [4.299814, 0.074897, 19.414802], [1.456785, 3.725234, 13.370278], [1.429973, 3.713612, 16.433767], [1.512181, 3.786355, 19.582319], [4.271871, 4.032561, 10.134687], [4.324754, 3.950836, 13.374112], [4.318929, 3.988899, 16.433767], [4.224021, 3.989585, 19.674754], [-1.311824, 7.989028, 13.371484], [-1.313345, 7.978516, 16.433767], [-1.376202, 7.942267, 19.483735], [1.426037, 8.10815, 10.202427], [1.548135, 8.241324, 13.367331], [1.575611, 8.253804, 16.433767], [1.551256, 8.198763, 19.499014], [-1.282498, 11.898934, 13.397288], [-1.285319, 11.869767, 16.433767], [-1.268856, 11.932133, 19.446453], [2.987809, 4.084819, 11.793626], [2.931809, 4.047219, 14.907826], [2.959274, 4.066864, 18.006517], [0.023522, 7.862292, 11.8016], [0.073775, 7.920197, 14.907826], [0.054347, 7.876935, 17.981554], [-0.015884, 7.90148, 0.026031], [1.367062, 1.846059, 10.381726], [1.321022, 1.782226, 13.40044], [1.31005, 1.743768, 16.433767], [1.366044, 1.826748, 19.453009], [1.675487, 10.200882, 13.408381], [1.695534, 10.223647, 16.433767], [1.685807, 10.182641, 19.431937], [4.337154, 1.048129, 11.897868], [4.320123, 1.000741, 14.907826], [4.333353, 1.027375, 17.934675], [-1.313943, 10.968669, 11.900206], [-1.314539, 10.966674, 14.907826], [-1.307098, 10.962876, 17.953108], [-1.310107, 10.993278, -0.074472], [0.045677, 4.853458, 10.295667], [0.052333, 4.803093, 13.389728], [0.049051, 4.825105, 16.433767], [0.01462, 4.764428, 19.506717], [2.949892, 7.164573, 13.407248], [2.956533, 7.142311, 16.433767], [2.914952, 7.055151, 19.480936]]}}, "run_times": ["r²SCAN relaxation of a strained layer in the DFT code, 2 runs (20 atoms): 26 to 93 s each on 16 vCPUs (AMD EPYC, Intel Xeon).", "r²SCAN bands and permittivity of a strained layer in the DFT code, 2 runs (20 atoms): 83 to 526 s each on 16 vCPUs (Intel Xeon).", "r²SCAN, HSE06, dielectric-dependent hybrid and spin–orbit levels of a strained layer in the DFT code, 2 runs (20 atoms): 43 to 120 s each on 16 vCPUs (AMD EPYC, Intel Xeon).", "r²SCAN relaxation of the superlattice (140 atoms): 179 s on 16 vCPUs (Intel Xeon)."]}